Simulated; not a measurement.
{"formula": "Ba8Bi5Se", "space_group": "I-4", "property": "relaxed structure and formation energy", "method": {"name": "r²SCAN+rVV10", "program": "dft"}, "notes": ["A learned potential took the relaxation's first steps, and DFT finished it. No distortion of lower symmetry was looked for, except any that an order of spins or orbitals brings, so the crystal may be unstable against one.", "The hull is built from a list of measured and predicted phases of these elements, in the same method. Most of those were relaxed by a learned potential and then loosely by DFT, which in a few left the potential's cell as it was.", "Without spin–orbit coupling, which lowers free atoms of Tl, Pb, Bi and Po, the cohesive energy is too high.", "The states at the Fermi level are averaged over about 0.1 eV.", "A label such as Ba1 counts that element's sites, in the structure's order.", "The formation energy is relative to bcc Ba, rhombohedral Bi and trigonal Se.", "Our list of phases has no other structure of this formula, so none was compared."], "values": {"formation_energy_eV_per_atom": -1.347, "energy_above_hull_meV_per_atom": 9, "cohesive_energy_eV_per_atom": 3.72, "band_gap_eV": 0.0, "states_at_fermi_level_per_eV_per_atom": 0.64, "unenhanced_sommerfeld_coefficient_mJ_per_K2_per_mol_of_atoms": 1.5, "density_g_per_cm3": 6.4, "volume_Å3_per_atom": 41.22, "magnetic_order": "none", "formation_energy_with_spin_orbit_eV_per_atom": -1.356, "band_gap_with_spin_orbit_eV": 0.0, "states_at_fermi_level_with_spin_orbit_per_eV_per_atom": null, "dimensions_of_bonding": 3, "is_polar": false, "nearest_neighbours_Å": {"Ba–Se": 3.4, "Ba–Bi": 3.5}, "neighbours": {"Ba1": "1 Se at 3.40 Å, 5 Bi at 3.50 to 3.86 Å and 2 Ba at 3.98 and 4.05 Å", "Ba2": "5 Bi at 3.51 to 3.75 Å, 1 Se at 3.77 Å and 3 Ba (1 at 3.98, 1 at 4.00 and 1 at 4.05 Å)", "Bi1": "8 Ba (4 at 3.52 and 4 at 3.78 Å)", "Bi2": "8 Ba at 3.50 to 3.86 Å", "Se": "8 Ba (4 at 3.40 and 4 at 3.77 Å)"}, "lowest_mixture_of_other_formulas": [{"formula": "Ba4Bi3", "space_group": "Pbam", "share_of_atoms": 0.5, "formation_energy_eV_per_atom": -1.189, "structure_is_by_analogy": true}, {"formula": "Ba3Bi2", "space_group": "I-42d", "share_of_atoms": 0.357, "formation_energy_eV_per_atom": -1.177, "structure_is_by_analogy": true}, {"formula": "BaSe", "space_group": "Fm-3m", "share_of_atoms": 0.143, "formation_energy_eV_per_atom": -2.395, "structure_is_from": "the Materials Project"}], "energy_above_that_mixture_meV_per_atom": 9}, "structure": {"cell": {"a": 10.472, "c": 10.525}, "sites": [["Ba", "8g", 0.0693, 0.1869, 0.2998], ["Ba", "8g", 0.0732, 0.3236, 0.9468], ["Bi", "2a", 0, 0, 0], ["Bi", "8g", 0.1251, 0.2498, 0.6239], ["Se", "2c", 0, 0.5, 0.25]], "relaxed_in": "r²SCAN+rVV10", "before_relaxation": {"source": "a guess, made by putting other elements into another crystal's structure, and relaxing or resizing it with learned potentials", "space_group": "I-4", "cell": {"a": 10.536, "c": 10.634}, "sites": [["Ba", "8g", 0.0669, 0.1888, 0.3016], ["Ba", "8g", 0.074, 0.3209, 0.9412], ["Bi", "2a", 0, 0, 0], ["Bi", "8g", 0.126, 0.25, 0.6227], ["Se", "2c", 0, 0.5, 0.25]]}}, "notes_on_the_results": {"notes": ["The values with spin–orbit coupling rest on a further run, with no atom moved. All the others leave it out. The states vary steeply with energy near the Fermi level, so their average can be far from the density at that level itself.", "The Ba₄Bi₃ in the mixture lies 22 meV per atom below a measured form, which is in space group I-43d (COD 4344123).", "The relaxed crystal is itself among the listed phases, one built by analogy with a form of Sr₈Bi₅Se.", "No moments survive from a start with parallel spins.", "Its Fermi level lies about 0.3 eV below a gap of about 1.1 eV, with 1 hole between them for every 14 atoms."], "on_the_method": {"known_error": "On compounds with a large volume per atom in our tests, it missed measured formation enthalpies by 0.06 eV per atom and volumes by 1.7% on average. Its competing phases and elements may have used any of our builds. Put on one zero, their energies agreed within 0.13 meV per atom in nine of ten, but about one magnetic run in fifty ended in another state."}}, "run_times": {"relaxation_and_ground_state": ["The learned potential PET-MAD, first guess at the structure, which DFT may not use (14 atoms): 10 s on 4 vCPUs (AMD EPYC).", "r²SCAN+rVV10 single point, 2 runs (14 atoms): 16 s (4×4×4 k-mesh, light settings) and 31 s (3×3×3 k-mesh, spin-polarised) on 4 vCPUs (AMD EPYC).", "r²SCAN+rVV10 single point (14 atoms, 4×4×4 k-mesh, spin-polarised, light settings): 12 s on 16 vCPUs (AMD EPYC).", "r²SCAN+rVV10 relaxation, 2 runs (14 atoms): 24 s (4×4×4 k-mesh, 5 steps) and 25 s (192 k-points, 3 steps) on 16 vCPUs (AMD EPYC).", "r²SCAN+rVV10 single point with band energies (14 atoms, 96 k-points, bands at 89 k-points): 34 s on 16 vCPUs (AMD EPYC).", "r²SCAN+rVV10 single point with density of states (14 atoms, 32 k-points, 256-point k-mesh for the density of states): 16 s on 16 vCPUs (AMD EPYC).", "r²SCAN+rVV10+SOC single point with density of states (14 atoms, 32 k-points, 256-point k-mesh for the density of states): 49 s on 16 vCPUs (AMD EPYC).", "Together these used 46 vCPU-minutes."]}}